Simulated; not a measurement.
{"material": "amorphous SiO₂/largely crystalline HfO₂ with an oxide layer of 75% Dy and 25% Rb", "family": "dipole layers between amorphous silica and largely crystalline hafnia", "design": {"dopant": "Rb", "codopant": "Dy", "share": 75}, "added_cations_1e14_per_cm2": {"Dy": 5.44, "Rb": 1.81}, "method": "Learned potentials made this structure. NEP89 quenched the two films, and PET-MAD relaxed them, and then, with every mass set to 25 u, melted the middle of the stack at 5000 K, held it at 3200 K for 4.5 ps, cooled it to 1400 K in 9 ps and then to 100 K, and relaxed it. r²SCAN in our DFT code at 500 eV (PAW, Γ point, dipole correction) then relaxed it for up to 12 steps, towards 0.12 eV/Å. Atoms tagged 0 stayed where the potentials put them, and those tagged 2 moved as one body. The undoped stacks' and crystalline oxides' values were calculated beforehand in our DFT code, with the same PAW files. A threshold shift is the vacuum step of a blank, which is the same stack with a layer of HfO₂, less this stack's. The learned potential is poor for open 4f shells, so it melted Y in place of Dy, and only the DFT relaxation tells the two apart. There Dy is trivalent, with its 4f electrons held in the core, so their levels are left out of the gap.", "check_against_measurements": "This method missed its check: for six elements, differences between mean shifts were 0.32 V off, where 0.25 was allowed and predicting no change gives 0.44. That supports a large change's direction, and not its size. The other quantities are unchecked. Measured with Dy alone, in other stacks: about −0.25 V from a 1 nm cap, of which an unknown share reached the interface (Van Elshocht et al., Journal of Vacuum Science and Technology B 27, 209, 2009). No measured shift was compared for Rb.", "limits": "There is no silicon channel, gate metal or fixed charge, and the layer was put at the interface by hand. The potentials have no explicit long-range electrostatics. PET-MAD's energies favour large dipoles more than r²SCAN's do, so it probably exaggerates differences between layers. The slab's free faces can set its gap. The melt's height is fixed by an assumed volume for each oxide, which the added thickness mostly repeats.", "note": "This is one small glass. Its step scatters from glass to glass by 0.6 to 1.2 V, depending on the layer, so only the mean of many is a prediction. A state's shares are as our DFT code divides it among the atoms, and another division would give other shares.", "caution": "Some of these results are doubtful; see the notes after them.", "zero_of_the_shifts": "The blank only adds HfO₂ to HfO₂, which should shift nothing, yet its vacuum step lies 0.26 ± 0.05 V from that of the stack with no layer, for an unknown cause. So the zero of these shifts is unsure by about that much, and those from the blank were mostly more negative than the measured ones.", "threshold_shift_of_all_cells_V": {"mean": -0.789, "standard_error": 0.092, "cells": 127, "mean_from_the_stack_with_no_layer": -0.521}, "r2SCAN": {"vacuum_step_hafnia_less_silica_eV": -0.461, "slab_gap_eV": 4.355, "highest_filled_state_shares": {"Si": 0.0, "O": 0.95, "Hf": 0.04, "Dy": 0.0, "Rb": 0.0}, "lowest_empty_state_shares": {"Si": 0.01, "O": 0.42, "Hf": 0.53, "Dy": 0.03, "Rb": 0.01}, "threshold_shift_V": -1.155, "largest_force_left_eV_per_angstrom": 0.107, "dopants": {"Dy": {"effective_coordination_number": 5.22, "oxygen_bond_angstrom": 2.253, "share_of_its_oxygens_on_Si": 0.35, "share_of_its_oxygens_on_Hf": 0.61}, "Rb": {"effective_coordination_number": 7.78, "oxygen_bond_angstrom": 3.017, "share_of_its_oxygens_on_Si": 0.56, "share_of_its_oxygens_on_Hf": 0.44}}, "Si_O_Si_bridges": 44, "oxygens_on_one_Si": 8, "O_O_bonds": 0}, "structure_from_the_learned_potentials": {"cell_angstrom": [10.5, 10.5, 29.0], "elements": "Si O Si O O O O O O Si O O O O Si Si O Si O Si O O O O Si O Si Si O O Si O O Si Si Si O O O Si O Si O O O Si Si Si Si O O O O O O O O O O O Si Si O O Si O O Si O O O O Hf O O O O O O O O O O O Hf Hf Hf O Hf O O O O O Hf Hf O O Hf O Hf O O O Hf O O O O Hf Hf O O Hf O O O O Hf Hf O O Hf Hf O O Hf O O Hf O O O Hf Hf O O O Hf O Hf O Hf O O O O Dy Rb Dy O O Dy O Rb O O Dy O Dy O Dy", "tags": "111010101100101011100001100001100000100110101101111001101110001000011100111121222112111212221112212122221211222122212111211211122111122112212222111111111111111111", "positions_angstrom": [[5.39, 8.465, 11.75], [0.049, 0.983, 10.341], [2.936, 9.742, 11.07], [9.895, 1.526, 6.08], [6.243, 3.706, 12.534], [2.95, 8.216, 5.358], [3.909, 9.13, 12.238], [3.954, 6.67, 8.783], [8.521, 0.683, 15.017], [10.089, 1.002, 14.831], [7.539, 0.433, 5.312], [5.524, 9.154, 5.283], [3.586, 0.643, 10.654], [8.316, 4.594, 7.724], [7.702, 10.413, 11.459], [4.426, 3.384, 8.606], [1.961, 2.616, 10.292], [7.231, 4.339, 8.937], [3.424, 2.508, 12.551], [0.412, 2.685, 6.623], [1.203, 8.597, 7.269], [1.874, 0.763, 8.247], [1.94, 2.366, 6.207], [7.357, 5.514, 10.08], [8.565, 5.443, 11.209], [10.326, 4.081, 6.058], [7.068, 9.426, 5.753], [8.041, 10.284, 8.353], [0.317, 2.795, 8.252], [5.336, 8.458, 10.11], [0.062, 0.224, 11.778], [9.375, 7.399, 7.303], [2.1, 6.208, 6.852], [9.219, 7.242, 5.686], [4.06, 9.236, 6.012], [2.875, 1.327, 7.057], [0.173, 0.941, 13.239], [3.12, 4.274, 8.277], [8.546, 5.795, 5.361], [7.354, 3.018, 11.546], [5.523, 7.099, 12.505], [1.636, 7.568, 6.079], [9.188, 9.876, 11.88], [5.764, 4.244, 8.252], [7.271, 3.005, 9.903], [3.37, 2.22, 11.007], [8.265, 1.59, 6.188], [4.162, 8.233, 9.009], [0.502, 6.788, 10.406], [4.496, 3.048, 10.185], [7.58, 10.218, 9.87], [0.289, 7.352, 5.153], [3.415, 0.221, 6.014], [9.865, 5.663, 10.315], [2.831, 8.798, 9.786], [9.588, 9.929, 8.017], [8.686, 3.91, 11.815], [6.565, 9.518, 12.184], [7.515, 1.441, 11.946], [7.849, 1.303, 7.767], [10.303, 8.498, 8.067], [2.657, 5.803, 8.327], [1.658, 6.048, 9.543], [7.112, 9.356, 7.385], [8.732, 4.411, 6.18], [4.313, 8.902, 7.564], [8.168, 8.371, 5.152], [1.03, 1.77, 9.274], [1.511, 9.926, 11.85], [0.005, 8.121, 9.611], [4.19, 2.051, 7.703], [7.878, 3.098, 5.687], [7.54, 1.347, 16.654], [6.295, 4.313, 15.444], [0.851, 6.169, 19.947], [4.443, 2.925, 17.293], [0.768, 4.268, 23.847], [2.549, 0.792, 17.937], [4.27, 4.268, 23.847], [0.769, 9.517, 23.848], [9.521, 1.859, 21.838], [4.334, 0.589, 20.172], [3.378, 6.031, 17.817], [7.77, 9.516, 23.847], [5.996, 9.938, 19.576], [4.693, 4.859, 16.681], [6.042, 6.668, 19.667], [4.271, 9.517, 23.848], [0.58, 4.574, 18.627], [6.02, 9.834, 22.028], [6.018, 1.861, 21.838], [9.521, 9.834, 22.027], [7.77, 5.851, 20.271], [9.377, 5.943, 18.069], [2.854, 7.099, 19.483], [2.519, 8.366, 23.418], [4.266, 7.076, 23.785], [7.313, 8.288, 19.408], [9.521, 3.117, 23.42], [3.576, 4.344, 15.017], [4.27, 5.702, 22.317], [7.772, 4.267, 23.848], [7.772, 7.075, 23.788], [4.271, 1.827, 23.795], [1.644, 3.6, 15.156], [2.52, 4.586, 22.029], [1.109, 4.581, 16.747], [9.16, 0.719, 17.822], [9.521, 4.581, 22.025], [6.02, 3.116, 23.421], [9.521, 8.366, 23.419], [7.65, 0.547, 20.207], [0.77, 7.075, 23.792], [4.272, 0.455, 22.322], [2.514, 7.112, 21.834], [4.292, 5.806, 20.239], [0.771, 1.826, 23.794], [6.039, 0.264, 17.761], [9.276, 7.238, 19.673], [4.151, 1.03, 16.66], [2.522, 1.864, 21.84], [2.112, 3.515, 19.314], [9.387, 1.46, 19.667], [2.52, 3.118, 23.422], [10.062, 8.881, 19.181], [2.129, 8.31, 18.073], [2.632, 1.712, 19.703], [6.021, 4.584, 22.03], [6.021, 7.11, 21.836], [7.952, 5.092, 16.85], [9.726, 3.296, 19.223], [0.8, 0.787, 20.027], [6.312, 5.677, 17.87], [7.771, 0.452, 22.32], [0.77, 5.704, 22.318], [5.844, 1.3, 15.412], [4.99, 6.64, 15.488], [7.77, 1.825, 23.79], [0.772, 0.454, 22.321], [8.418, 6.146, 15.221], [7.772, 5.701, 22.318], [9.523, 7.109, 21.836], [6.02, 8.367, 23.418], [2.521, 9.838, 22.031], [3.728, 9.643, 15.754], [2.963, 1.675, 15.117], [4.665, 8.29, 19.46], [6.642, 5.804, 13.873], [3.157, 5.503, 12.137], [3.117, 7.57, 16.158], [0.484, 10.35, 15.566], [7.994, 3.15, 17.074], [4.928, 2.81, 14.139], [0.955, 4.823, 13.844], [6.513, 8.999, 15.099], [8.428, 6.407, 12.486], [1.577, 7.951, 14.666], [10.428, 6.63, 13.826], [0.007, 2.438, 15.338], [2.228, 10.05, 14.254], [0.879, 7.116, 11.906], [0.732, 9.968, 17.803]]}, "structure_after_r2SCAN": {"cell_angstrom": [10.5, 10.5, 29.0], "elements": "Si O Si O O O O O O Si O O O O Si Si O Si O Si O O O O Si O Si Si O O Si O O Si Si Si O O O Si O Si O O O Si Si Si Si O O O O O O O O O O O Si Si O O Si O O Si O O O O Hf O O O O O O O O O O O Hf Hf Hf O Hf O O O O O Hf Hf O O Hf O Hf O O O Hf O O O O Hf Hf O O Hf O O O O Hf Hf O O Hf Hf O O Hf O O Hf O O O Hf Hf O O O Hf O Hf O Hf O O O O Dy Rb Dy O O Dy O Rb O O Dy O Dy O Dy", "tags": "111010101100101011100001100001100000100110101101111001101110001000011100111121222112111212221112212122221211222122212111211211122111122112212222111111111111111111", "positions_angstrom": [[5.463, 8.387, 11.739], [0.074, 0.934, 10.311], [2.99, 9.731, 11.043], [9.895, 1.526, 6.08], [6.29, 3.623, 12.442], [2.95, 8.216, 5.358], [3.957, 9.047, 12.19], [3.954, 6.67, 8.783], [8.759, 0.467, 14.884], [10.332, 0.773, 14.76], [7.539, 0.433, 5.312], [5.524, 9.154, 5.283], [3.635, 0.658, 10.733], [8.316, 4.594, 7.724], [7.762, 10.356, 11.458], [4.426, 3.384, 8.606], [1.966, 2.597, 10.292], [7.233, 4.316, 8.928], [3.411, 2.594, 12.567], [0.412, 2.685, 6.623], [1.203, 8.597, 7.269], [1.874, 0.763, 8.247], [1.94, 2.366, 6.207], [7.343, 5.469, 10.087], [8.594, 5.411, 11.17], [10.326, 4.081, 6.058], [7.068, 9.426, 5.753], [8.041, 10.284, 8.353], [0.317, 2.795, 8.252], [5.393, 8.397, 10.096], [0.126, 0.166, 11.743], [9.375, 7.399, 7.303], [2.1, 6.208, 6.852], [9.219, 7.242, 5.686], [4.06, 9.236, 6.012], [2.875, 1.327, 7.057], [0.287, 0.937, 13.151], [3.12, 4.274, 8.277], [8.546, 5.795, 5.361], [7.42, 2.956, 11.48], [5.626, 7.037, 12.515], [1.636, 7.568, 6.079], [9.248, 9.822, 11.861], [5.764, 4.244, 8.252], [7.315, 2.954, 9.843], [3.366, 2.245, 11.038], [8.265, 1.59, 6.188], [4.206, 8.22, 9.002], [0.495, 6.762, 10.387], [4.491, 3.048, 10.183], [7.6, 10.184, 9.869], [0.289, 7.352, 5.153], [3.415, 0.221, 6.014], [9.846, 5.659, 10.22], [2.884, 8.828, 9.741], [9.588, 9.929, 8.017], [8.74, 3.866, 11.746], [6.611, 9.471, 12.171], [7.573, 1.392, 11.92], [7.849, 1.303, 7.767], [10.303, 8.498, 8.067], [2.657, 5.803, 8.327], [1.662, 6.041, 9.532], [7.112, 9.356, 7.385], [8.732, 4.411, 6.18], [4.313, 8.902, 7.564], [8.168, 8.371, 5.152], [1.032, 1.764, 9.272], [1.553, 9.83, 11.795], [0.022, 8.118, 9.608], [4.19, 2.051, 7.703], [7.878, 3.098, 5.687], [7.761, 0.993, 16.538], [6.536, 3.938, 15.317], [1.15, 5.781, 19.753], [4.727, 2.509, 17.119], [1.075, 3.9, 23.638], [2.83, 0.393, 17.742], [4.576, 3.9, 23.638], [1.076, 9.149, 23.638], [9.828, 1.491, 21.629], [4.634, 0.22, 19.969], [3.621, 5.632, 17.695], [8.076, 9.148, 23.638], [6.307, 9.571, 19.402], [4.951, 4.451, 16.618], [6.35, 6.324, 19.493], [4.577, 9.149, 23.638], [0.967, 4.238, 18.362], [6.327, 9.466, 21.818], [6.325, 1.493, 21.629], [9.827, 9.466, 21.818], [8.071, 5.476, 20.064], [9.683, 5.543, 17.857], [3.162, 6.767, 19.336], [2.826, 7.998, 23.209], [4.573, 6.708, 23.576], [7.616, 7.924, 19.205], [9.827, 2.749, 23.211], [3.825, 4.038, 14.944], [4.577, 5.334, 22.108], [8.078, 3.899, 23.639], [8.079, 6.707, 23.579], [4.578, 1.459, 23.585], [1.905, 3.292, 14.885], [2.826, 4.218, 21.82], [1.44, 4.355, 16.458], [9.436, 0.353, 17.633], [9.827, 4.213, 21.816], [6.327, 2.748, 23.212], [9.827, 7.998, 23.209], [7.957, 0.19, 19.996], [1.076, 6.707, 23.582], [4.578, 0.087, 22.113], [2.821, 6.744, 21.624], [4.601, 5.449, 20.045], [1.077, 1.458, 23.584], [6.293, -0.157, 17.569], [9.599, 6.826, 19.466], [4.424, 0.605, 16.463], [2.828, 1.496, 21.63], [2.468, 3.137, 19.04], [9.697, 1.142, 19.453], [2.826, 2.75, 23.213], [10.352, 8.47, 18.958], [2.423, 7.947, 17.908], [2.935, 1.333, 19.489], [6.328, 4.216, 21.82], [6.327, 6.742, 21.626], [8.204, 4.702, 16.714], [10.134, 2.946, 18.966], [1.088, 0.413, 19.801], [6.581, 5.305, 17.715], [8.078, 0.084, 22.111], [1.076, 5.336, 22.108], [6.1, 0.938, 15.237], [5.267, 6.278, 15.399], [8.077, 1.457, 23.58], [1.078, 0.086, 22.112], [8.609, 5.804, 15.096], [8.079, 5.333, 22.109], [9.83, 6.741, 21.626], [6.326, 7.999, 23.208], [2.828, 9.47, 21.821], [3.972, 9.216, 15.601], [3.262, 1.27, 14.914], [4.953, 7.937, 19.296], [6.747, 5.562, 13.825], [3.286, 5.484, 12.078], [3.346, 7.142, 16.025], [0.682, 10.014, 15.356], [8.174, 2.773, 17.054], [5.144, 2.516, 14.047], [1.118, 4.515, 13.63], [6.832, 8.638, 15.03], [8.503, 6.344, 12.46], [1.79, 7.569, 14.578], [10.568, 6.314, 13.814], [0.336, 2.128, 15.405], [2.462, 9.643, 14.143], [0.883, 7.025, 11.893], [1.003, 9.603, 17.612]]}, "notes_on_the_results": {"known_limit": "Where our DFT code holds a lanthanide's 4f shell in the core, it uses pslibrary's PAW files with an added f projector. That projector was set by agreement with VASP, so a repeat in VASP isn't wholly independent. "}, "run_times": ["melt and quench of 2 cells with the learned potential PET-MAD, 64 runs (162 atoms): 2,013 to 7,165 s each on 4 vCPUs (AMD EPYC, Intel Xeon).", "r²SCAN relaxation in our DFT code, 127 runs (162 atoms): 134 to 1,082 s each on 16 vCPUs (AMD EPYC, Intel Xeon).", "HSE06 single point in our DFT code, 4 runs (162 atoms): 441 to 840 s each on 16 vCPUs (AMD EPYC, Intel Xeon)."]}